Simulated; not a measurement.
{"formula": "BaNi2Ge2", "space_group": "Pnma", "property": "dilute substitutional solute", "of": {"solute": "P"}, "method": {"name": "r²SCAN supercell, relaxed in a fixed cell and corrected for its strain", "program": "dft", "known_error": "In pure non-magnetic metals, plain r²SCAN missed 22 measured heats of solution by 0.13 eV on average and up to 0.5, 32 changes of volume by 0.6 Å³ and up to 3.8, with transition metals' the worst, and 18 bindings with a vacancy by 0.07 eV and up to 0.2, and all three heats at saturation were 0.3 to 0.7 eV too high; no compound was checked."}, "notes": ["One atom of P took the place of one of Ge or Ni or Ba in a supercell of 60 atoms that repeats every 9.3 Å, and the atoms were relaxed in the fixed cell. Each of three unlike sites was calculated."], "values": {"replaces": "Ge", "heat_of_solution_from_its_element_eV": -1.9, "chemical_potential_of_the_replaced_atom_for_that_heat_from_its_element_eV": -0.98, "heat_of_solution_at_saturation_eV": 0.07, "change_of_volume_Å3_per_solute_atom": -3.9}, "structure": {"cell": {"a": 8.301, "b": 11.578, "c": 4.265}, "sites": [["Ba", "4c", 0.1407, 0.25, 0.2429], ["Ni", "8d", 0.1451, 0.5018, 0.8468], ["Ge", "8d", 0.0988, 0.5774, 0.3376]], "relaxed_in": "r²SCAN", "starting_structure": "a calculated one from the Open Quantum Materials Database"}, "ground_state": {"method": "r²SCAN", "program": "dft", "energy_above_hull_meV_per_atom": 0, "magnetic_order": "none"}, "notes_on_the_results": {"notes": ["Its heat of solution on Ge is −1.90 eV, counted from black P (space group Cmce; measured enthalpies usually start from red P or else from white P, which lies higher), so dissolving it gives off heat. That is for the growth of the host that favours the solute most, with a chemical potential, counted from the element at 0 K, of −0.98 eV for Ge, in equilibrium with elemental Ni and solid BaNiGe. The heat would be 0.59 eV on Ni and 1.75 eV on Ba, in the growth that favours each. So those differences needn't be site preferences. The P prefers the site of Ge to that of Ni by 2.86 eV where the host is grown poorest in Ge, and the site of Ge to that of Ni by 1.67 eV where it is poorest in Ni or Ba. At saturation the heat on Ge is 0.07 eV, with chemical potentials, counted from the elements at 0 K, of −1.19 eV for P and −0.20 eV for Ge, in equilibrium with solid BaGe₂ from the Materials Project, solid BaNi₉P₅ from the Materials Project and solid BaNiP (structure by analogy). That heat depends on how stable solid BaNiP really is, for which only a predicted structure was used. The higher the heat at saturation, the less dissolves.", "With the P on Ge, relaxing moves the nearest atoms: 4 Ni by 0.10 Å inwards on average. The P ends 0.11 Å off the site, and as nearest neighbours has 4 Ni at 2.18 to 2.23 Å. By the cell's stress and the host's bulk modulus, each atom of P would shrink the crystal by 3.9 Å³, or 19% of a mean atom's volume. This state has no moments, and no run started with one on the solute.", "On Ni the P would change the volume by +3.5 Å³, and has 3 Ni at 2.29 to 3.42 Å, 4 Ge at 2.35 to 2.64 Å and 2 Ba at 3.37 Å. On Ba it would change the volume by +0.9 Å³, ends 1.58 Å off the site, and has 2 Ge at 2.36 Å.", "No site between the atoms was calculated. Each cell was relaxed again after the P had been pushed 0.3 Å off its place, so that no symmetry could hold it. That gained no more than 0.02 eV. A lower form may still have been missed. Zero-point motion and the entropy of vibrations are left out."]}, "run_times": {"this_property": ["Choice of a supercell: 3 s on 16 vCPUs (AMD EPYC).", "r²SCAN single point, 9 runs: from 82 s (60 atoms, 16 k-points, spin-polarised) to 6.0 min (60 atoms, 120 k-points) on 16 vCPUs (AMD EPYC), summing to 27 min.", "r²SCAN relaxation in a fixed cell, 9 runs (60 atoms, 16 k-points): from 53 s (4 steps) to 1.7 min (11 steps) on 16 vCPUs (AMD EPYC), summing to 12 min.", "Together these used 10 vCPU-hours.", "Its runs, timed or not, include those on the perfect crystal, but not any shared ones behind its elements' energies and its competing phases."]}}